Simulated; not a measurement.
{"title": "The residual resistivity of Al (fcc) with Sb on sites of Al, 12.0 for each 100 of all its sites", "composition, at.%": {"Al": 88.0, "Sb": 12.0}, "the perfect crystal": "Al (fcc), Fm-3m (225)", "series": ["The residual resistivity of Al (fcc) with Sb on sites of Al", "The residual resistivity of Al (fcc) with defects, about 12 for each 100 of all the crystal's sites", "The residual resistivity of metals with Sb on sites of the host, about 12 for each 100 of all the crystal's sites"], "method": "The Kubo–Greenwood formula, summed by our own script on the levels and velocities of plane-wave PAW DFT in VASP 6.6.1, in r²SCAN, PBEsol and LDA, all on structures that PBEsol relaxed at 400 eV on 2×2×2 k-points. Each method has one self-consistent run on each cell, on 8 other inequivalent k-points, at 400 eV, with a Gaussian smearing of 0.1 eV and the PBE PAW datasets Al and Sb. The runs have no spin, and no moments were tried. A periodic cell conducts perfectly by itself, so each one's conductivity, as a mean over directions, was summed with an added scattering rate η of 0.1 to 0.5 eV (a Lorentzian's half width), and fitted to 1/(ρ + aη) + cη. The result is the cells' mean ρ, and the extrapolation is our own. The atoms are at rest, so it leaves out phonons, as well as grain boundaries, surfaces, spin–orbit coupling and localisation beyond the cell.", "structures found by": "Three supercells of different shapes each had 208 Al sites. In each, 25 random Al atoms were replaced by Sb. Each cell was shaken and relaxed on the learned potential PET-MAD, and PBEsol then relaxed its atoms and its cell. The disorder is frozen in, and wasn't annealed. We didn't calculate whether the crystal would hold so much, or would hold it in this form, so a real film may instead have other defects, clusters or a second phase.", "our tests": "We compared about 680 of our results with about 3 defects for each 100 sites, in PBEsol, with the dilute limit by another method and program, which they needn't match exactly. In hosts with ample carriers, about 530 defects with no spin gave a median of 0.99 times that limit, with four fifths between 0.78 and 1.22 times, and all between 0.3 and 2.5. Another 70 weak scatterers, whose limit is under 5 µΩ·cm, gave 0.8 to 2.3 times, and 34 that were run with spin 0.2 to 1.9. In semimetals and other hosts with few carriers, 46 gave 0.1 to 3.3 times. That leaves out the cases that we call unresolved and ten whose guests lay in another place, and no larger amount was compared. The functionals share these errors, so their spread is no bound on them.", "lab check": "This method narrowly passed its lab check on crystals. r²SCAN (or PBEsol, for three with moments) was off by a factor of 1.32 on average, where our limit for passing is 1.35, against the measured residual resistivities of 21 crystals with 2 to 26% of vacancies or solutes. It gave 0.6 to 1.3 times the measured value, but 3.5 times for one nitride whose perfect crystal is unstable. It put in the right order all ten pairs that differ only in amount, and whose measured values differ by over 20%. None had interstitials or exchanged atoms, and none was of NiAl, TiN, Ru, Mo, Rh or Ir.", "doubts": ["Some of these results are doubtful; see the notes after them."], "results": {"r²SCAN": {"the residual resistivity, in µΩ·cm": 11.3, "the same from each cell alone, µΩ·cm": [9.8, 13.5, 10.4], "the same from η of 0.2 to 0.6 eV, µΩ·cm": 11.6, "the same for the perfect crystal, which should give zero, µΩ·cm": 0.0, "states at the Fermi level, per eV and atom": 0.42, "the perfect crystal's states there": 0.41}, "PBEsol": {"the residual resistivity, in µΩ·cm": 10.2, "the same from each cell alone, µΩ·cm": [9.3, 12.0, 9.3], "the same from η of 0.2 to 0.6 eV, µΩ·cm": 10.5, "the same for the perfect crystal, which should give zero, µΩ·cm": 0.1, "states at the Fermi level, per eV and atom": 0.44, "the perfect crystal's states there": 0.43}, "LDA": {"the residual resistivity, in µΩ·cm": 10.2, "the same from each cell alone, µΩ·cm": [9.4, 12.0, 9.3], "the same from η of 0.2 to 0.6 eV, µΩ·cm": 10.5, "the same for the perfect crystal, which should give zero, µΩ·cm": 0.1, "states at the Fermi level, per eV and atom": 0.45, "the perfect crystal's states there": 0.42}}, "the methods' range, as % of their mean": 10, "the resistivity over the number of defects for each 100 of all the sites, µΩ·cm": {"r²SCAN": 0.94, "PBEsol": 0.85, "LDA": 0.85}, "each element's rough share of the states at the Fermi level within the atoms' spheres, in r²SCAN, %": {"Al": 77, "Sb": 23}, "the relaxed cells, in PBEsol": {"density, g/cm³": 3.58, "the perfect crystal's density, g/cm³": 2.76, "swelling over the perfect crystal with as many sites, % by volume (unsure by 0.5 points or more)": 9.7, "the largest principal strain of any cell against the perfect crystal, at equal volumes, % (unsure by up to 2 points)": 3.6, "rms move of the atoms from their sites, Å": 0.21, "shortest and typical distance from an atom of the first element to the nearest of the second, Å": {"Sb–Sb": [3.04, 3.28], "Sb–Al": [2.74, 2.87], "Al–Al": [2.67, 2.78]}}, "the first cell": {"vectors, Å": [[4.057, -10.109, 10.244], [4.251, -8.016, -12.3], [15.058, 6.288, -0.114]], "atoms, Å": [["Al", 19.18, -3.79, -10.36], ["Al", 19.07, -5.9, -8.31], ["Al", 19.04, -7.92, -6.28], ["Al", 16.86, -11.75, -4.13], ["Al", 19.06, -9.79, -4.2], ["Al", 21.22, -7.85, -4.14], ["Al", 19.08, -11.76, -2.22], ["Al", 12.72, -5.98, -10.31], ["Al", 15.07, -3.88, -10.23], ["Al", 17.05, -1.82, -10.2], ["Al", 10.65, -10.0, -8.21], ["Al", 12.82, -7.93, -8.23], ["Al", 15.06, -5.93, -8.18], ["Al", 17.11, -3.87, -8.26], ["Al", 10.62, -12.0, -6.18], ["Al", 12.76, -9.94, -6.24], ["Al", 14.88, -7.95, -6.24], ["Al", 17.05, -5.9, -6.2], ["Al", 19.02, -3.86, -6.21], ["Al", 10.57, -13.99, -4.14], ["Al", 12.71, -11.93, -4.22], ["Al", 14.8, -9.89, -4.18], ["Al", 16.94, -7.93, -4.3], ["Al", 19.12, -5.89, -4.2], ["Al", 10.31, -16.06, -2.15], ["Al", 12.72, -13.92, -2.19], ["Al", 14.68, -11.84, -2.19], ["Al", 16.99, -9.74, -2.2], ["Al", 19.16, -7.88, -2.11], ["Al", 19.12, -9.84, -0.07], ["Al", 21.22, -7.76, 0.05], ["Al", 6.29, -7.96, -10.34], ["Al", 10.61, -3.89, -10.38], ["Al", 8.64, -8.03, -8.14], ["Al", 10.75, -5.96, -8.22], ["Al", 15.13, -1.77, -8.22], ["Al", 17.14, 0.22, -8.33], ["Al", 8.69, -9.97, -6.1], ["Al", 10.75, -7.98, -6.24], ["Al", 12.85, -5.99, -6.18], ["Al", 15.15, -3.85, -6.16], ["Al", 17.13, -1.75, -6.21], ["Al", 8.55, -12.01, -4.19], ["Al", 10.76, -9.93, -4.2], ["Al", 12.8, -7.93, -4.16], ["Al", 14.9, -5.93, -4.26], ["Al", 17.1, -3.8, -4.21], ["Al", 8.36, -13.88, -2.23], ["Al", 10.71, -11.95, -2.22], ["Al", 12.69, -9.89, -2.13], ["Al", 14.8, -7.96, -2.11], ["Al", 19.24, -3.84, -2.15], ["Al", 8.36, -16.22, 0.22], ["Al", 12.62, -11.93, -0.12], ["Al", 14.57, -9.81, -0.06], ["Al", 16.92, -7.97, -0.04], ["Al", 19.18, -5.75, -0.04], ["Al", 14.5, -12.06, 1.91], ["Al", 17.19, -9.8, 2.04], ["Al", 19.08, -7.79, 1.86], ["Al", 19.08, -1.81, -8.27], ["Al", 6.39, -6.09, -8.06], ["Al", 8.52, -3.9, -8.2], ["Al", 8.71, -5.93, -6.31], ["Al", 10.69, -3.88, -6.28], ["Al", 13.12, -1.84, -6.18], ["Al", 15.11, 0.21, -6.25], ["Al", 6.24, -10.14, -3.88], ["Al", 8.82, -7.92, -4.16], ["Al", 10.8, -5.96, -4.32], ["Al", 12.98, -3.89, -4.29], ["Al", 15.07, -1.85, -4.18], ["Al", 17.1, 0.15, -4.1], ["Al", 6.15, -12.19, -1.98], ["Al", 10.75, -7.82, -2.1], ["Al", 12.89, -5.93, -2.16], ["Al", 14.86, -3.86, -2.14], ["Al", 16.96, -1.92, -2.12], ["Al", 8.18, -12.05, 0.04], ["Al", 10.63, -9.91, -0.04], ["Al", 12.64, -7.83, -0.04], ["Al", 14.78, -5.87, -0.03], ["Al", 16.9, -3.84, 0.02], ["Al", 8.3, -14.1, 2.05], ["Al", 10.47, -11.91, 1.95], ["Al", 12.6, -9.91, 1.94], ["Al", 14.86, -7.88, 1.88], ["Al", 16.98, -5.88, 1.86], ["Al", 19.17, -3.83, 2.01], ["Al", 17.14, -7.81, 3.98], ["Al", 19.03, -5.82, 3.91], ["Al", 4.16, -6.06, -6.12], ["Al", 6.33, -3.87, -6.31], ["Al", 8.41, -1.83, -6.31], ["Al", 4.04, -8.09, -3.95], ["Al", 8.65, -3.77, -4.45], ["Al", 10.94, -1.99, -4.31], ["Al", 13.2, 0.25, -4.27], ["Al", 15.11, 2.26, -4.14], ["Al", 6.23, -7.96, -2.02], ["Al", 8.54, -6.11, -1.86], ["Al", 13.02, -1.84, -2.22], ["Al", 15.05, 0.17, -2.13], ["Al", 6.26, -10.04, 0.02], ["Al", 8.4, -7.96, 0.13], ["Al", 10.58, -5.96, 0.1], ["Al", 12.85, -3.85, -0.08], ["Al", 14.91, -1.82, -0.07], ["Al", 17.0, 0.22, -0.14], ["Al", 6.2, -11.97, 2.03], ["Al", 8.4, -10.02, 1.96], ["Al", 10.52, -7.95, 2.05], ["Al", 12.71, -5.81, 1.94], ["Al", 14.83, -3.82, 1.96], ["Al", 16.94, -1.76, 1.97], ["Al", 8.35, -11.96, 3.95], ["Al", 10.47, -10.0, 3.96], ["Al", 12.72, -7.79, 3.83], ["Al", 14.94, -5.9, 3.81], ["Al", 17.02, -3.82, 3.78], ["Al", 14.96, -7.8, 5.84], ["Al", 17.08, -5.94, 6.05], ["Al", 4.23, -3.99, -4.13], ["Al", 6.17, -1.9, -4.3], ["Al", 12.69, -9.75, 5.72], ["Al", 4.11, -6.02, -2.08], ["Al", 13.11, 2.21, -2.2], ["Al", 15.16, 4.24, -2.15], ["Al", 6.33, -6.03, 0.12], ["Al", 8.45, -4.02, 0.16], ["Al", 13.01, 0.25, -0.09], ["Al", 15.08, 2.2, -0.12], ["Al", 6.32, -8.04, 2.11], ["Al", 8.44, -5.99, 2.11], ["Al", 10.58, -3.98, 2.09], ["Al", 12.85, -1.8, 2.01], ["Al", 14.93, 0.23, 1.92], ["Al", 6.28, -10.06, 4.04], ["Al", 8.34, -8.05, 4.03], ["Al", 10.49, -5.97, 4.04], ["Al", 12.7, -3.84, 3.93], ["Al", 14.91, -1.73, 3.91], ["Al", 17.08, 0.23, 3.9], ["Al", 6.2, -12.11, 6.2], ["Al", 8.17, -10.14, 6.11], ["Al", 17.08, -1.58, 6.03], ["Al", 8.53, 1.93, -2.07], ["Al", 14.97, -6.04, 8.02], ["Al", 17.04, -3.78, 8.12], ["Al", 2.09, -4.08, -2.04], ["Al", 4.04, -1.99, -2.05], ["Al", 6.06, -0.04, -1.89], ["Al", 4.04, -4.07, 0.12], ["Al", 6.38, -1.88, 0.21], ["Al", 8.37, 0.1, 0.02], ["Al", 10.7, 1.92, 0.03], ["Al", 4.19, -5.94, 2.12], ["Al", 6.34, -4.01, 2.08], ["Al", 8.45, -1.97, 2.13], ["Al", 10.63, 0.17, 2.16], ["Al", 12.78, 2.07, 2.05], ["Al", 4.14, -7.97, 3.97], ["Al", 6.35, -6.01, 4.08], ["Al", 8.44, -3.97, 4.09], ["Al", 10.61, -1.94, 4.03], ["Al", 12.76, 0.08, 4.04], ["Al", 6.36, -7.98, 6.12], ["Al", 8.36, -5.95, 6.14], ["Al", 10.5, -3.9, 6.07], ["Al", 12.65, -1.91, 6.04], ["Al", 6.2, -10.05, 8.19], ["Al", 8.19, -8.04, 8.33], ["Al", 10.45, -5.91, 8.18], ["Al", 2.08, -2.09, 0.04], ["Al", 4.09, -0.1, -0.02], ["Al", 6.41, 2.09, -0.13], ["Al", 1.99, -4.15, 2.01], ["Al", 4.35, -1.98, 2.01], ["Al", 6.48, 0.04, 2.14], ["Al", 4.35, -4.0, 4.09], ["Al", 4.31, -6.06, 6.06], ["Al", 4.16, -7.91, 8.13], ["Al", 0.15, -0.06, -0.06], ["Sb", 17.13, -13.99, -2.19], ["Sb", 21.48, -9.84, -1.97], ["Sb", 16.69, -11.64, -0.05], ["Sb", 8.57, -6.05, -10.32], ["Sb", 6.36, -10.02, -8.44], ["Sb", 12.94, -3.92, -8.21], ["Sb", 6.29, -12.14, -6.05], ["Sb", 17.01, -5.89, -2.13], ["Sb", 10.32, -13.97, -0.09], ["Sb", 6.19, -8.19, -5.96], ["Sb", 8.53, -9.99, -2.04], ["Sb", 14.98, -10.04, 3.88], ["Sb", 6.74, -5.85, -4.1], ["Sb", 10.63, -4.08, -2.22], ["Sb", 19.14, -3.72, 5.94], ["Sb", 6.18, -14.08, 4.09], ["Sb", 6.21, -3.85, -1.8], ["Sb", 8.35, -1.6, -2.51], ["Sb", 10.99, 0.27, -2.4], ["Sb", 4.05, -8.07, 0.08], ["Sb", 10.66, -1.83, 0.12], ["Sb", 10.29, -8.17, 6.24], ["Sb", 12.65, -5.89, 6.17], ["Sb", 15.08, -3.76, 5.95], ["Sb", 12.87, 4.19, -0.07]]}, "notes_on_the_results": {"doubts": ["A cell changed its shape by 4%, which a film's surroundings might not allow."]}, "run_times": ["relaxations with the learned potential PET-MAD, and not DFT, 4 runs (208 atoms): 49 to 193 s each on 4 vCPUs (AMD EPYC).", "PBEsol relaxation, in VASP, 4 runs (208 atoms): 243 to 1,927 s each on 32 vCPUs (AMD EPYC).", "r²SCAN single point with optical matrix elements, in VASP, 6 runs (208 atoms): 614 to 1,942 s each on 32 vCPUs (AMD EPYC).", "PBEsol single point with optical matrix elements, in VASP, 6 runs (208 atoms): 307 to 906 s each on 32 vCPUs (AMD EPYC, Intel Xeon).", "LDA single point with optical matrix elements, in VASP, 6 runs (208 atoms): 200 to 1,115 s each on 32 vCPUs (AMD EPYC)."]}